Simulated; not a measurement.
{"material": "amorphous SiO₂/largely crystalline HfO₂ with an oxide layer of 50% Yb and 50% Zr, at 3.6×10¹⁴ cations/cm²", "family": "thinner and thicker dipole layers between amorphous silica and largely crystalline hafnia", "design": {"dopant": "Zr", "codopant": "Yb", "share": 50, "cations": 4}, "added_cations_1e14_per_cm2": {"Yb": 1.81, "Zr": 1.81}, "method": "Learned potentials made this structure. NEP89 quenched the two films, and PET-MAD relaxed them, and then, with every mass set to 25 u, melted the middle of the stack at 5000 K, held it at 3200 K for 4.5 ps, cooled it to 1400 K in 9 ps and then to 100 K, and relaxed it. r²SCAN in VASP at 420 eV (PAW, Γ point, dipole correction) then relaxed it for up to 12 steps, towards 0.12 eV/Å. Atoms tagged 0 stayed where the potentials put them, and those tagged 2 moved as one body. A threshold shift is the vacuum step of a blank, which is the same stack with a layer of HfO₂, less this stack's. The learned potential is poor for open 4f shells, so it melted Lu in place of Yb, and only the DFT relaxation tells the two apart. There Yb is trivalent, with its 4f electrons held in the core, so their levels are left out of the gap. Our DFT code has no PAW file of Eu, Gd or Yb with 4f in the core, so VASP calculated these cells. The undoped ones are our DFT code's. The blank's layer has as many cations as this one. What HSE06 adds to the blank is taken from a blank with eight. No cell was tested for whether bonds still join the silica to the hafnia.", "check_against_measurements": "At this dose the method failed its check. With La, Al and Y, mean shifts from the blank were 0.165 V off, where predicting no shift gives 0.166, though the three came out in the measured order. From the stack with no layer, which wasn't the check's zero, they were 0.05 V off. The measured values were interpolated or scaled from other doses, and the other elements and quantities are unchecked at this one. No measured shift was compared for Yb. No measured shift was compared for Zr.", "limits": "There is no silicon channel, gate metal or fixed charge, and the layer was put at the interface by hand. The potentials have no explicit long-range electrostatics. PET-MAD's energies favour large dipoles more than r²SCAN's do, so it probably exaggerates differences between layers. The slab's free faces can set its gap. The melt's height is fixed by an assumed volume for each oxide, which the added thickness mostly repeats.", "note": "This is one small glass. Its step scatters from glass to glass by 0.6 to 1.2 V, depending on the layer, so only the mean of many is a prediction. A state's shares are of its weight inside VASP's PAW spheres, and another division would give other shares.", "zero_of_the_shifts": "The blank only adds HfO₂ to HfO₂, which should shift nothing, yet its vacuum step lies 0.21 ± 0.05 V from that of the stack with no layer, for an unknown cause. So the zero of these shifts is unsure by about that much, and those from the blank were mostly more negative than the measured ones. This layer's mean shift is negative from the blank and positive from the stack with no layer, so the calculation doesn't show which way it moves a threshold.", "threshold_shift_of_all_cells_V": {"mean": -0.121, "standard_error": 0.069, "cells": 128, "mean_from_the_stack_with_no_layer": 0.092}, "r2SCAN": {"vacuum_step_hafnia_less_silica_eV": -1.048, "slab_gap_eV": 4.45, "highest_filled_state_shares": {"O": 0.93, "Si": 0.0, "Hf": 0.07, "Zr": 0.0, "Yb": 0.0}, "lowest_empty_state_shares": {"O": 0.14, "Si": 0.0, "Hf": 0.86, "Zr": 0.0, "Yb": 0.0}, "threshold_shift_V": -0.804, "largest_force_left_eV_per_angstrom": 0.119, "dopants": {"Yb": {"effective_coordination_number": 4.77, "oxygen_bond_angstrom": 2.172, "share_of_its_oxygens_on_Si": 0.36, "share_of_its_oxygens_on_Hf": 0.55}, "Zr": {"effective_coordination_number": 4.06, "oxygen_bond_angstrom": 2.0, "share_of_its_oxygens_on_Si": 0.38, "share_of_its_oxygens_on_Hf": 0.38}}, "Si_O_Si_bridges": 45, "oxygens_on_one_Si": 6, "O_O_bonds": 0}, "structure_from_the_learned_potentials": {"cell_angstrom": [10.5, 10.5, 28.0], "elements": "O O O O Si O Si O O O O O Si O O Si Si Si O Si Si O O O Si O Si O O Si O O O Si O O O O O Si Si O O Si O O O O O Si Si O O O O O O Si Si O Si O O O Si Si O O Si O O Si O O Hf Hf O O O O O O O O O Hf Hf O Hf O Hf Hf Hf Hf O O Hf O Hf O O O O O O O O Hf Hf O Hf Hf Hf O O O Hf O O O O O O Hf O Hf O O O O O O Hf Hf O O O Hf O O O O Hf Hf O Zr O O O O O Yb O Yb Zr", "tags": "10110000110111101011100100001110110111110001000101110100000011100101001011211212112221121211122221221211121222221122222121121111121221211112221211111111111", "positions_angstrom": [[2.764, 8.065, 10.083], [8.443, 6.073, 7.857], [5.164, 0.735, 14.639], [3.141, 7.593, 12.608], [9.724, 2.888, 8.338], [2.887, 0.908, 8.043], [4.263, 3.494, 7.01], [10.034, 6.24, 5.847], [0.833, 9.766, 9.945], [0.288, 1.069, 11.757], [4.219, 4.968, 6.344], [9.286, 6.434, 10.46], [3.603, 1.736, 9.206], [4.743, 6.549, 10.781], [0.452, 5.606, 12.36], [7.697, 0.242, 5.868], [0.02, 2.595, 12.251], [8.454, 5.959, 6.224], [6.865, 2.011, 10.989], [1.667, 4.791, 11.634], [4.149, 4.431, 13.627], [3.634, 6.554, 8.205], [2.22, 6.694, 6.041], [8.968, 3.039, 12.008], [1.938, 1.7, 6.956], [7.77, 4.581, 5.634], [6.352, 8.117, 6.128], [4.83, 7.526, 5.983], [7.718, 4.356, 9.975], [6.024, 0.641, 10.595], [4.926, 5.826, 13.382], [3.028, 2.708, 6.254], [8.924, 8.776, 9.018], [8.824, 5.398, 9.31], [8.655, 2.882, 7.151], [9.067, 2.052, 9.561], [0.608, 7.976, 11.648], [2.789, 4.41, 12.721], [2.572, 1.493, 10.44], [8.145, 2.9, 10.616], [7.491, 9.409, 8.511], [9.236, 10.458, 5.424], [0.541, 7.594, 7.942], [1.482, 0.393, 10.932], [6.641, 9.567, 5.396], [3.904, 3.24, 8.603], [10.012, 4.357, 8.973], [6.847, 9.926, 9.91], [6.643, 8.289, 7.71], [3.429, 6.61, 9.799], [4.73, 7.048, 12.364], [2.374, 9.924, 11.962], [7.672, 0.173, 7.502], [8.962, 7.476, 12.943], [0.144, 10.117, 7.709], [0.609, 8.67, 5.541], [5.844, 3.1, 6.84], [0.024, 8.908, 8.79], [0.727, 7.261, 6.341], [7.322, 1.73, 5.316], [9.981, 6.829, 11.904], [0.938, 3.431, 11.204], [2.34, 5.52, 10.35], [1.306, 0.767, 5.784], [0.179, 10.134, 6.079], [2.153, 8.341, 11.556], [0.671, 2.4, 7.757], [5.62, 8.267, 12.835], [3.73, 6.478, 6.608], [7.495, 7.1, 5.582], [5.028, 1.078, 9.416], [7.357, 3.101, 6.222], [4.891, 3.25, 17.018], [0.01, 3.001, 16.697], [7.43, 6.992, 22.256], [0.835, 3.367, 18.56], [2.713, 6.859, 17.347], [8.577, 1.742, 22.684], [4.966, 1.633, 19.053], [8.904, 3.493, 20.871], [5.241, 0.426, 11.954], [10.268, 9.026, 19.015], [3.327, 5.238, 22.682], [0.93, 3.489, 20.678], [0.891, 8.741, 22.637], [0.997, 0.167, 18.676], [1.386, 3.596, 15.336], [8.579, 8.74, 22.684], [6.248, 3.327, 18.565], [6.178, 3.494, 20.671], [1.435, 9.944, 15.586], [3.778, 1.509, 17.081], [0.612, 6.331, 17.186], [7.43, 3.492, 22.258], [3.333, 8.745, 22.68], [6.137, 8.743, 22.625], [4.769, 8.744, 21.151], [5.416, 6.888, 17.024], [10.021, 8.742, 21.162], [3.332, 1.742, 22.68], [0.46, 8.188, 16.353], [3.649, 3.492, 20.863], [2.479, 9.856, 17.598], [10.193, 1.736, 19.078], [3.227, 9.017, 15.268], [3.653, 6.993, 20.871], [10.465, 0.172, 16.912], [4.769, 1.744, 21.15], [7.433, 10.491, 22.257], [0.888, 1.744, 22.639], [10.02, 1.743, 21.163], [2.182, 3.491, 22.261], [3.963, 8.509, 17.18], [2.33, 1.467, 15.667], [8.902, 6.995, 20.866], [6.132, 5.243, 22.628], [2.182, 6.992, 22.262], [6.179, 6.991, 20.669], [0.932, 6.995, 20.677], [4.877, 5.069, 18.942], [3.652, 10.495, 20.864], [2.296, 1.829, 18.465], [8.305, 9.802, 15.736], [2.187, 10.492, 22.262], [5.152, 3.259, 13.317], [6.918, 6.759, 18.422], [7.443, 4.868, 18.347], [2.206, 4.299, 17.371], [4.872, 8.795, 19.02], [0.885, 5.246, 22.629], [0.613, 5.4, 15.519], [8.575, 5.245, 22.68], [4.766, 5.242, 21.153], [3.993, 5.212, 17.118], [6.136, 1.745, 22.624], [7.378, 1.629, 18.047], [0.044, 5.194, 18.842], [9.212, 8.852, 17.284], [7.691, 2.345, 14.95], [8.905, 10.492, 20.871], [0.931, 10.491, 20.682], [6.18, 10.491, 20.671], [6.232, 10.442, 18.608], [10.016, 5.245, 21.156], [0.446, 2.839, 13.776], [8.817, 9.358, 13.809], [8.843, 6.903, 17.417], [3.46, 4.468, 15.136], [0.203, 9.935, 14.083], [7.464, 8.85, 18.404], [5.009, 10.385, 17.035], [4.304, 9.774, 13.45], [7.835, 0.207, 12.958], [8.832, 1.644, 16.442], [6.456, 1.707, 13.587]]}, "structure_after_r2SCAN": {"cell_angstrom": [10.5, 10.5, 28.0], "elements": "O O O O Si O Si O O O O O Si O O Si Si Si O Si Si O O O Si O Si O O Si O O O Si O O O O O Si Si O O Si O O O O O Si Si O O O O O O Si Si O Si O O O Si Si O O Si O O Si O O Hf Hf O O O O O O O O O Hf Hf O Hf O Hf Hf Hf Hf O O Hf O Hf O O O O O O O O Hf Hf O Hf Hf Hf O O O Hf O O O O O O Hf O Hf O O O O O O Hf Hf O O O Hf O O O O Hf Hf O Zr O O O O O Yb O Yb Zr", "tags": "10110000110111101011100100001110110111110001000101110100000011100101001011211212112221121211122221221211121222221122222121121111121221211112221211111111111", "positions_angstrom": [[2.765, 7.967, 10.101], [8.443, 6.073, 7.857], [4.93, 0.619, 14.797], [3.065, 7.444, 12.597], [9.724, 2.888, 8.338], [2.887, 0.908, 8.043], [4.263, 3.494, 7.01], [10.034, 6.24, 5.847], [0.9, 9.671, 9.931], [0.222, 0.924, 11.681], [4.219, 4.968, 6.344], [9.238, 6.377, 10.456], [3.59, 1.728, 9.224], [4.684, 6.381, 10.821], [0.497, 5.475, 12.296], [7.697, 0.242, 5.868], [-0.005, 2.458, 12.17], [8.454, 5.959, 6.224], [6.873, 1.911, 11.016], [1.672, 4.632, 11.536], [4.121, 4.172, 13.554], [3.634, 6.554, 8.205], [2.22, 6.694, 6.041], [8.958, 2.965, 11.999], [1.938, 1.7, 6.956], [7.77, 4.581, 5.634], [6.352, 8.117, 6.128], [4.83, 7.526, 5.983], [7.691, 4.287, 9.951], [6.0, 0.568, 10.661], [4.806, 5.64, 13.442], [3.028, 2.708, 6.254], [8.925, 8.786, 9.024], [8.789, 5.358, 9.298], [8.655, 2.882, 7.151], [9.062, 2.028, 9.544], [0.552, 7.872, 11.62], [2.867, 4.177, 12.515], [2.566, 1.416, 10.459], [8.115, 2.834, 10.612], [7.491, 9.409, 8.511], [9.236, 10.458, 5.424], [0.541, 7.594, 7.942], [1.491, 0.301, 10.936], [6.641, 9.567, 5.396], [3.904, 3.24, 8.603], [10.012, 4.357, 8.973], [6.814, 9.884, 9.91], [6.643, 8.289, 7.71], [3.408, 6.507, 9.792], [4.649, 6.86, 12.409], [2.346, 9.808, 11.987], [7.672, 0.173, 7.502], [8.935, 7.22, 12.96], [0.144, 10.117, 7.709], [0.609, 8.67, 5.541], [5.844, 3.1, 6.84], [0.024, 8.908, 8.79], [0.727, 7.261, 6.341], [7.322, 1.73, 5.316], [9.977, 6.676, 11.887], [0.893, 3.299, 11.108], [2.297, 5.402, 10.249], [1.306, 0.767, 5.784], [0.179, 10.134, 6.079], [2.101, 8.228, 11.547], [0.671, 2.4, 7.757], [5.539, 8.085, 12.89], [3.73, 6.478, 6.608], [7.495, 7.1, 5.582], [4.99, 1.057, 9.509], [7.357, 3.101, 6.222], [4.876, 2.631, 16.904], [0.038, 2.332, 16.644], [7.422, 6.275, 22.155], [0.891, 2.665, 18.487], [2.7, 6.212, 17.257], [8.57, 1.026, 22.583], [4.942, 0.941, 18.924], [8.896, 2.777, 20.77], [5.259, 0.272, 12.043], [10.291, 8.316, 18.922], [3.32, 4.522, 22.58], [0.922, 2.773, 20.577], [0.883, 8.025, 22.536], [1.053, -0.495, 18.603], [1.395, 3.025, 15.344], [8.572, 8.024, 22.583], [6.198, 2.658, 18.479], [6.171, 2.778, 20.57], [1.39, 9.294, 15.546], [3.888, 0.846, 16.795], [0.577, 5.723, 17.192], [7.423, 2.776, 22.156], [3.326, 8.029, 22.579], [6.13, 8.027, 22.524], [4.762, 8.028, 21.05], [5.408, 6.209, 16.991], [10.014, 8.026, 21.061], [3.325, 1.026, 22.579], [0.398, 7.546, 16.233], [3.642, 2.776, 20.762], [2.439, 9.092, 17.513], [10.212, 1.05, 18.99], [3.239, 8.502, 15.183], [3.646, 6.276, 20.77], [10.467, -0.496, 16.888], [4.762, 1.028, 21.049], [7.425, 9.774, 22.156], [0.881, 1.027, 22.538], [10.013, 1.027, 21.062], [2.175, 2.774, 22.16], [3.956, 7.851, 17.078], [2.284, 0.809, 15.557], [8.895, 6.279, 20.765], [6.125, 4.527, 22.527], [2.175, 6.276, 22.16], [6.172, 6.274, 20.568], [0.924, 6.279, 20.576], [4.809, 4.338, 18.887], [3.645, 9.778, 20.763], [2.303, 1.126, 18.265], [8.245, 9.304, 15.773], [2.18, 9.775, 22.161], [5.242, 3.088, 13.264], [6.945, 6.104, 18.348], [7.389, 4.203, 18.286], [2.228, 3.638, 17.315], [4.843, 8.134, 18.921], [0.878, 4.53, 22.528], [0.562, 4.778, 15.558], [8.568, 4.528, 22.579], [4.759, 4.525, 21.052], [3.978, 4.577, 17.073], [6.129, 1.029, 22.523], [7.354, 0.959, 18.057], [0.044, 4.486, 18.766], [9.209, 8.218, 17.243], [7.586, 1.985, 15.216], [8.898, 9.776, 20.77], [0.924, 9.775, 20.58], [6.173, 9.775, 20.57], [6.201, 9.766, 18.527], [10.009, 4.529, 21.055], [0.516, 2.583, 13.67], [8.726, 9.068, 13.818], [8.842, 6.261, 17.386], [3.402, 3.989, 15.034], [0.122, 9.548, 14.083], [7.462, 8.194, 18.342], [5.047, 9.67, 16.908], [4.206, 9.598, 13.481], [7.774, 0.056, 13.101], [8.844, 1.027, 16.516], [6.413, 1.501, 13.767]]}, "run_times": ["melt and quench of 2 cells with the learned potential PET-MAD, 64 runs (155 atoms): 2,494 to 3,785 s each on 4 vCPUs (AMD EPYC, Intel Xeon).", "r²SCAN relaxation in VASP, 128 runs (155 atoms): 905 to 5,719 s each on 16 vCPUs (AMD EPYC, Intel Xeon).", "HSE06 single point in VASP, 4 runs (155 atoms): 1,157 to 1,692 s each on 16 vCPUs (AMD EPYC, Intel Xeon)."]}